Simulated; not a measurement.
{"formula": "Pd7As2Te", "space_group": "I4/mmm", "property": "Bader charges", "method": {"name": "r²SCAN, with Bader's analysis of the density", "program": "our DFT code", "known_error": "In our tests on over 100 crystals, our DFT code's and VASP's mean charges of an element differed by 0.01 e in the median, and by about 0.3 e at most, in perchlorates, where our DFT code's match a calculation with all the electrons."}, "notes": ["Sites are numbered by element in the order of the structure's list, and are given only where an element's atoms differ by 0.05 e or more.", "A Bader charge is not an oxidation state: in a salt it's usually smaller, and in an alloy it also counts how the atoms share the space.", "Our own script averages the atoms' charges, and gives any maximum of the density on a bond between two like atoms of a non-metal or metalloid to those atoms.", "Electrons between the atoms, as in an electride, count as an atom's unless the density has a maximum there.", "The values leave out spin–orbit coupling."], "values": {"mean_charges_e": {"Pd": -0.08, "As": 0.16, "Te": 0.22}, "charges_of_unlike_sites_e": {"Pd1": -0.13, "Pd2": -0.02, "Pd3": -0.09}, "mean_basin_volumes_Å3": {"Pd": 16.9, "As": 14.6, "Te": 20.4}}, "structure": {"cell": {"a": 4.12, "c": 19.812}, "sites": [["Pd", "2a", 0, 0, 0], ["Pd", "4d", 0, 0.5, 0.25], ["Pd", "8g", 0, 0.5, 0.104], ["As", "4e", 0, 0, 0.1731], ["Te", "2b", 0, 0, 0.5]], "relaxed_in": "r²SCAN", "starting_structure": "a calculated one from the Alexandria database"}, "ground_state": {"method": "r²SCAN", "program": "our DFT code", "energy_above_hull_meV_per_atom": 55, "magnetic_order": "none"}, "run_times": {"this_property": ["Our DFT code, r²SCAN single point with Bader charges (10 atoms, 576 k-points): 26 s on 4 vCPUs (AMD EPYC)."]}}